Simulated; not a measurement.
{"formula": "C32H34B2N4O4", "space_group": "P-1", "property": "spin–orbit splittings at the band edges", "method": {"name": "r²SCAN with spin–orbit coupling", "program": "dft", "known_error": "In our tests on 11 semiconductors with no atom heavier than tellurium, r²SCAN's split-off energies were typically 5% under the measured ones (in Carrier and Wei, arXiv:cond-mat/0403409), while its gaps are usually too narrow, and its spin splittings have had only one test against measurement (Sakano et al., arXiv:1205.3005)."}, "notes": ["The bands, and so the gap, were made self-consistent with spin–orbit coupling, with no atom moved.", "The crystal has an inversion, which with time reversal keeps every level twofold, so no band's spins are split.", "Coordinates of k are in the reciprocal axes of the conventional cell."], "caution": "The crystal's structure or ground state is in some doubt; see the notes after the results.", "structure": {"cell": {"a": 7.816, "b": 10.07, "c": 10.341, "alpha": 108.06, "beta": 106.83, "gamma": 104.47}, "sites": [["C", "2i", -0.006, 0.2788, 0.4444], ["C", "2i", 0.0089, 0.0306, 0.3527], ["C", "2i", 0.0293, 0.1949, 0.0424], ["C", "2i", 0.0901, 0.8735, 0.6054], ["C", "2i", 0.1853, 0.3441, 0.457], ["C", "2i", 0.1914, 0.0883, 0.3613], ["C", "2i", 0.1771, 0.4759, 0.1543], ["C", "2i", 0.1993, 0.3388, 0.1008], ["C", "2i", 0.2711, 0.5233, 0.8319], ["C", "2i", 0.286, 0.2463, 0.4139], ["C", "2i", 0.3052, 0.7593, 0.2721], ["C", "2i", 0.3302, 0.6127, 0.2128], ["C", "2i", 0.38, 0.3369, 0.1054], ["C", "2i", 0.4496, 0.5484, 0.5218], ["C", "2i", 0.4652, 0.525, 0.8369], ["C", "2i", 0.4916, 0.3899, 0.7847], ["H", "2i", 0.0239, 0.1089, 0.9443], ["H", "2i", 0.0644, 0.09, 0.6887], ["H", "2i", 0.1064, 0.7872, 0.9863], ["H", "2i", 0.0806, 0.6469, 0.5248], ["H", "2i", 0.0368, 0.4758, 0.1493], ["H", "2i", 0.0362, 0.1475, 0.125], ["H", "2i", 0.1676, 0.4083, 0.7867], ["H", "2i", 0.1538, 0.7453, 0.2274], ["H", "2i", 0.2354, 0.9239, 0.6148], ["H", "2i", 0.2138, 0.578, 0.7627], ["H", "2i", 0.268, 0.017, 0.3283], ["H", "2i", 0.2799, 0.5825, 0.9433], ["H", "2i", 0.3566, 0.8047, 0.3933], ["H", "2i", 0.372, 0.2842, 0.7441], ["H", "2i", 0.3879, 0.8422, 0.2436], ["H", "2i", 0.4311, 0.026, 0.8925], ["H", "2i", 0.4997, 0.8119, 0.7441], ["B", "2i", 0.4197, 0.1869, 0.0549], ["O", "2i", 0.3952, 0.1145, 0.9123], ["O", "2i", 0.486, 0.1288, 0.1552], ["N", "2i", 0.2677, 0.4927, 0.5081], ["N", "2i", 0.464, 0.3012, 0.4215]], "relaxed_in": "r²SCAN+rVV10", "starting_structure": "a measured one from the Crystallography Open Database"}, "values": {"r²SCAN_gap_without_the_coupling_eV": 1.03, "r²SCAN_gap_with_the_coupling_eV": 1.03, "valence_top_at": "zone-boundary point k = (0, 0.5, −0.5)", "conduction_bottom_at": "Γ", "valence_spin_splitting_meV": 0, "valence_spin_splitting_coefficient_α_eV_Å": 0, "conduction_spin_splitting_meV": 0, "conduction_spin_splitting_coefficient_α_eV_Å": 0}, "ground_state": {"method": "r²SCAN+rVV10", "program": "dft", "energy_above_hull_meV_per_atom": 167, "magnetic_order": "none"}, "notes_on_the_results": {"notes": ["Without the coupling, neither edge is a threefold level that lies clear of the other bands, so no split-off energy is given.", "The remaining notes are on the crystal's structure and ground state.", "Its volume ends 8% smaller than in the measured structure from which it began. The calculation leaves out thermal and zero-point expansion.", "In our tests on crystals of molecules, so narrow a gap in r²SCAN+rVV10 was typically 25 to 40% narrower than HSE06's, which may itself be too narrow."]}, "run_times": {"this_property": ["r²SCAN single point, 2 runs (76 atoms): 9 s (18 k-points) and 22 s (80 k-points) on 16 vCPUs (AMD EPYC).", "r²SCAN single point with band energies, 2 runs (76 atoms, 18 k-points): 17 s (bands at 64 k-points) and 17 s (bands at 21 k-points) on 16 vCPUs (AMD EPYC).", "r²SCAN+SOC single point with band energies (76 atoms, 18 k-points, with a search for the band edges over many further k-points): 24 s on 16 vCPUs (AMD EPYC).", "Together these used 24 vCPU-minutes."]}}